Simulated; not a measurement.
{"formula": "Ti3Ir2Pt", "space_group": "P4/mmm", "property": "orbital make-up of the electronic states", "method": {"name": "r²SCAN, with Löwdin's projections of the states", "program": "our DFT code", "known_error": "In our tests on 61 crystals, our DFT code and VASP agreed within 0.05 eV on a centre and 1 point on a share nine times in ten, but another choice of orbitals often changes a share by 10 to 60% of itself, and typically moves a centre by 0.1 eV, or by 0.3 for an early metal's d and 0.7 for a metal's p."}, "notes": ["Our DFT code projects the states on free atoms' orbitals, made orthogonal by Löwdin's method, and our own script averages over energy, so counts and shares are approximate.", "A shell's centre is the mean energy of the middle 80% of its filled states, over all its element's atoms, and its marks are the means around their 10% and 90% points. Its count includes its share of the bonds, so a formally empty shell has one too.", "Energies are from the Fermi level, and states are counted down to −12 eV, or −17 for Ti 3d. A shell may have gaps between its marks, so its centre is a mean and needn't be a level. Weight in a distant band can pull a mark far out, and the centre too.", "Densities of states are of both spins, and are converged to about 5%, except beside narrow peaks and in dips. Those at the Fermi level are averaged over about 0.1 eV, so beside a steep edge they take in its tail.", "The rest of the states lies in shells that aren't named, such as most elements' outer s, or in no orbital, as between the atoms. Most metals' empty p shells aren't projected on, so their neighbours' counts and shares take in part of that weight.", "These states are calculated without spin–orbit coupling, which would split Ir 5d and Pt 5d.", "The remaining notes are on the crystal's structure and ground state.", "r²SCAN can give a metal moments that are too large, or that the real one lacks, and can choose the wrong order."], "caution": "The crystal's structure or ground state is in some doubt; see the notes after the results.", "structure": {"cell": {"a": 2.893, "c": 10.818}, "sites": [["Ti", "1a", 0, 0, 0], ["Ti", "2g", 0, 0, 0.3235], ["Ir", "2h", 0.5, 0.5, 0.1577], ["Pt", "1d", 0.5, 0.5, 0.5]], "relaxed_in": "r²SCAN", "starting_structure": "a calculated one from the Alexandria database"}, "values": {"filled_shells": {"Ti 3d": {"electrons_per_atom": 2.8, "centre_eV": -2.59, "lower_mark_eV": -5.4, "upper_mark_eV": -0.3}, "Ir 5d": {"electrons_per_atom": 7.9, "centre_eV": -3.65, "lower_mark_eV": -5.4, "upper_mark_eV": -1.8}, "Pt 5d": {"electrons_per_atom": 8.9, "centre_eV": -4.15, "lower_mark_eV": -5.7, "upper_mark_eV": -2.3}}, "states_at_the_fermi_level_per_eV_per_atom": 0.72, "mean_states_per_eV_per_atom_in_ranges_from_the_fermi_level": {"−1.5 to 0 eV": 0.61, "−0.3 to 0 eV": 0.69, "0 to 0.3 eV": 0.76, "0 to 1.5 eV": 1.12}, "shares_at_the_fermi_level_percent": {"Ti 3d": 69, "Ir 5d": 14, "Pt 5d": 3, "the rest": 14}, "states_at_the_fermi_level_per_eV_per_atom_of_its_element": {"Ti 3d": 0.99, "Ir 5d": 0.29, "Pt 5d": 0.14}}, "ground_state": {"method": "r²SCAN", "program": "our DFT code", "energy_above_hull_meV_per_atom": 24, "magnetic_order": "antiferromagnetic", "kind_of_order_is_decided_in_this_method": false}, "notes_on_the_results": {"notes": ["Within 1.5 eV of the Fermi level the density of states, per eV and atom and averaged over about 0.1 eV, is highest (1.69) at +1.35 eV. Within 1.5 eV of the Fermi level it is lowest (0.46) at −0.85 eV.", "The remaining notes are on the crystal's structure and ground state.", "The magnetic order is undecided, since the lowest states are too close to rank with confidence."]}, "run_times": {"this_property": ["Our DFT code, r²SCAN single point with density of states (12 atoms, 432 k-points, 1,587-point k-mesh for the density of states, spin-polarised): 35 s on 16 vCPUs (AMD EPYC)."]}}